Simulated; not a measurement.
{"formula": "AgAuO2", "space_group": "Pmna", "property": "spin–orbit splittings at the band edges", "method": {"name": "r²SCAN with spin–orbit coupling", "program": "dft", "known_error": "In our tests on 11 semiconductors with no atom heavier than tellurium, r²SCAN's split-off energies were typically 5% under the measured ones (in Carrier and Wei, arXiv:cond-mat/0403409), while its gaps are usually too narrow, and its spin splittings have had only one test against measurement (Sakano et al., arXiv:1205.3005)."}, "notes": ["The bands, and so the gap, were made self-consistent with spin–orbit coupling, with no atom moved.", "The crystal has an inversion, which with time reversal keeps every level twofold, so no band's spins are split.", "Coordinates of k are in the reciprocal axes of the conventional cell.", "The remaining notes are on the crystal's structure and ground state.", "r²SCAN puts Cu's and Ag's filled d levels too high, so such a compound's gap is typically 0.8 to 1.5 eV too narrow, and can close."], "caution": "The crystal's structure or ground state is in some doubt; see the notes after the results.", "structure": {"cell": {"a": 5.416, "b": 5.383, "c": 4.022}, "sites": [["Ag", "2a", 0, 0, 0], ["Au", "2c", 0.5, 0.5, 0], ["O", "4g", 0.25, 0.2986, 0.25]], "relaxed_in": "r²SCAN", "starting_structure": "a calculated one from the Alexandria database"}, "values": {"r²SCAN_gap_without_the_coupling_eV": 0.44, "r²SCAN_gap_with_the_coupling_eV": 0.49, "valence_top_at": "Γ", "conduction_bottom_at": "near k = (0.37, 0.5, 0)", "valence_spin_splitting_meV": 0, "valence_spin_splitting_coefficient_α_eV_Å": 0, "conduction_spin_splitting_meV": 0, "conduction_spin_splitting_coefficient_α_eV_Å": 0}, "ground_state": {"method": "r²SCAN", "program": "dft", "energy_above_hull_meV_per_atom": 13, "magnetic_order": "none"}, "notes_on_the_results": {"notes": ["Without the coupling, neither edge is a threefold level that lies clear of the other bands, so no split-off energy is given.", "The remaining notes are on the crystal's structure and ground state.", "The crystal lies 13 meV per atom above another structure of this formula, one from the Materials Project in space group P2_1/c."]}, "run_times": {"this_property": ["r²SCAN+SOC single point with band energies (8 atoms, 128 k-points, with a search for the band edges over many further k-points): 9 s on 16 vCPUs (AMD EPYC)."]}}